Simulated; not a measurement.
{"formula": "MnS2", "space_group": "C2/m", "property": "relaxed structure and formation energy", "method": {"name": "r²SCAN+rVV10", "program": "dft", "known_error": "On layered crystals in our tests, it missed measured formation enthalpies by 0.08 eV per atom and volumes by 1.9% on average. Its competing phases and elements may have used any of our builds. Put on one zero, their energies agreed within 0.13 meV per atom in nine of ten, but about one magnetic run in fifty ended in another state."}, "notes": ["A learned potential took the relaxation's first steps, and DFT finished it. No distortion of lower symmetry was looked for, except any that an order of spins or orbitals brings, so the crystal may be unstable against one.", "The hull is built from a list of measured and predicted phases of these elements, in the same method. Most of those were relaxed by a learned potential and then loosely by DFT, which in a few left the potential's cell as it was.", "In our tests the cohesive energies of 22 transition metals missed by 0.4 eV per atom on average, and a compound carries its elements' errors in proportion.", "A non-collinear magnetic order, of which none was calculated, may be lower.", "Its gap is called direct or indirect in the zone of the magnetic cell, which is 4 times as large as the crystal's primitive cell and folds its bands.", "Without a U, the gap in r²SCAN+rVV10 of a compound with moments on an open d shell can be several times too narrow.", "r²SCAN+rVV10 can choose the wrong magnetic order, or give one to a crystal that really has none."], "caution": "Some of these results are doubtful; see the notes after them.", "structure": {"cell": {"a": 5.745, "b": 3.342, "c": 6.083, "beta": 108.34}, "sites": [["Mn", "2a", 0, 0, 0], ["S", "4i", 0.2581, 0, 0.7709]], "relaxed_in": "r²SCAN+rVV10", "before_relaxation": {"source": "a guess, made by putting other elements into another crystal's structure, and relaxing or resizing it with learned potentials", "space_group": "C2/m", "cell": {"a": 5.832, "b": 3.349, "c": 6.658, "beta": 104.91}, "sites": [["Mn", "2a", 0, 0, 0], ["S", "4i", 0.2731, 0, 0.7965]]}}, "values": {"formation_energy_eV_per_atom": -0.799, "energy_above_hull_meV_per_atom": 0, "cohesive_energy_eV_per_atom": 4.0, "band_gap_eV": 0.42, "gap_is_direct": false, "least_direct_gap_eV": 0.45, "density_g_per_cm3": 3.57, "volume_Å3_per_atom": 18.48, "magnetic_order": "antiferromagnetic", "kind_of_order_is_decided_in_this_method": true, "net_moment_μB_per_formula_unit": 0.0, "dimensions_of_bonding": 2, "is_polar": false, "nearest_neighbours_Å": {"Mn–S": 2.33}, "neighbours": {"Mn": "6 S at 2.33 Å [MnS₆ octahedron]", "S": "3 Mn at 2.33 Å"}, "shortest_distances_of_other_pairs_Å": {"Mn–Mn": 3.32}, "lowest_mixture_of_other_formulas": [{"formula": "Mn3S4", "space_group": "P-1", "share_of_atoms": 0.778, "formation_energy_eV_per_atom": -0.967, "structure_is_by_analogy": true}, {"formula": "S", "share_of_atoms": 0.222}], "energy_above_that_mixture_meV_per_atom": -46}, "measured": ["Measured on MnS2 (Pa-3): band gap 2.0 eV (approximate value quoted from Zhou et al.).", "Measured on MnS2 (hauerite, Pa-3): density 3.5 g/cm³ (specific gravity of natural mineral).", "Measured on MnS2 (hauerite, Pa-3): density 3.47 g/cm³ (natural mineral, specific gravity, 2.62% Fe).", "Measured on MnS2 (hauerite (pyrite type), Pa-3): density 3.463 g/cm³ (natural mineral, specific gravity).", "Measured on MnS2 (Pa-3): formation enthalpy -225.71 kJ/mol (298 K).", "Measured on MnS2 (Pa-3): formation enthalpy -223.9 kJ/mol, or -0.7735 eV/atom (298 K).", "Measured on MnS2 (Pa-3): formation enthalpy -53.5 kcal/mol, or -0.773 eV/atom (298 K).", "Measured on MnS2 (Pa-3): volume 18.76 Å³/atom (diffraction)."], "notes_on_the_results": {"notes": ["The crystal's structure is within 0.1 Å of space group R-3m.", "Through its 6 S, Mn shares edges with 6 Mn.", "The strongest bonds, judged by their lengths, form layers, and the shortest contact between those is S–S at 3.67 Å.", "The formation energy is relative to antiferromagnetic δ-Mn (lower in r²SCAN+rVV10 than its usual form) and orthorhombic S₈.", "Another structure of this formula, one built by analogy with a form of VS₂, in space group P-3m1, lies 1 meV per atom below the crystal, which counts as a tie, and has nearly the same volume.", "In its magnetic order, a distortion shifts atoms by up to 0.02 Å, which is averaged out in the structure that is given."]}, "run_times": {"relaxation_and_ground_state": ["The learned potential PET-OMat, first guess at the structure, which DFT may not use (3 atoms): 10 s on 4 vCPUs (AMD EPYC).", "r²SCAN+rVV10 single point, 16 runs (spin-polarised): from 7 s (6 atoms, 96 k-points, light settings) to 17 s (12 atoms, 64 k-points, light settings) on 4 vCPUs (Intel Xeon), summing to 2.8 min.", "r²SCAN+rVV10 single point, 4 runs (6 atoms, spin-polarised): from 6 s (288 k-points, light settings) to 10 s (384 k-points) on 16 vCPUs (Intel Xeon), summing to 30 s.", "r²SCAN+rVV10 relaxation, 9 runs (spin-polarised): from 6 s (3 atoms, 375 k-points, 5 steps) to 18 s (3 atoms, 768 k-points, 5 steps) on 16 vCPUs (Intel Xeon), summing to 1.8 min.", "r²SCAN+rVV10 single point with band energies, 2 runs (12 atoms, 192 k-points, spin-polarised): 9 s (bands at 13 k-points) and 12 s (bands at 154 k-points) on 16 vCPUs.", "Together these used 55 vCPU-minutes."]}}